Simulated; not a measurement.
{"material": "amorphous Y₀.₆Ti₀.₄O₁.₇ on monolayer MoS₂", "family": "amorphous insulators on monolayer channels", "design": {"channel": "MoS2", "host": "Y", "guest": "Ti", "share": 0.4, "nitrogen": 0}, "what": "one cell of amorphous Y₀.₆Ti₀.₄O₁.₇", "formula": "Ti15Y22O63", "method": "Quenched from the melt with the learned potential PET-MAD, which also gave the vibrations, and relaxed with its cell in r²SCAN (our DFT code). The gap with vibrations is from one snapshot, so its difference from the gap at rest is noisy. A gap is at Γ. It passes over one filled level for every 20 anions, and up to as many empty ones that are spread over fewer than ten atoms. The optical permittivity is from r²SCAN in VASP.", "check_against_measurements": {"summary": "This method failed its check, against 20 barriers for holes by photoemission on MoS₂ and WS₂ of one or more layers. A change of insulator was 1.31 eV off (root mean square), where 0.5 was allowed and predicting no change gives 1.28. The values were 1.0 eV off, and the worst, one each of TiO₂ and ZnO, 2.5 eV. Three changes of channel on silica were 0.95 eV off, against 0.57. Six conduction edges by internal photoemission were from 0.4 eV too low to 1.4 eV too high. These figures are from before hydrogen was tethered to the anions in the melt. The channel's gap, which the barrier for electrons subtracts, is unchecked, as are the density, the permittivity and the bonds.", "properties": {}}, "caveats": ["By our own rule, a cell is partly crystallised if its cations' strongest Bragg peak is over half a perfect crystal's. Glassy ones have 0.15 to 0.4 of it, and some lie between.", "The hybrid's gaps of these glasses can miss those of real films by about 2 eV either way. Silica's is 9.9 eV against a measured 8.9 (Afanas'ev and Stesmans, 2000)."], "quench_ps": 13.8, "partly_crystallised": false, "density_g_cm3": 4.27, "optical_permittivity_zz": 3.978, "gap_ev": {"r2scan": 3.987, "hse06": 5.093, "dielectric_dependent_pbe0": 5.876, "dielectric_dependent_pbe0_with_vibrations": 5.698}, "cations": {"Ti": {"anions_around": 4.933, "median_bond_angstrom": 1.871}, "Y": {"anions_around": 6.682, "median_bond_angstrom": 2.306}}, "largest_force_left_ev_angstrom": 0.048, "structure_from_learned_potential": {"lattice_angstrom": [[11.276, 0.0, 0.0], [0.0, 11.276, 0.0], [0.0, 0.0, 11.276]], "sites_fractional": [["Ti", 0.7161, 0.3406, 0.2762], ["Ti", 0.3743, 0.7362, 0.1068], ["Ti", 0.2152, 0.354, 0.8839], ["Y", 0.1737, 0.5111, 0.6403], ["Y", 0.2349, 0.2904, 0.3441], ["O", 0.4315, 0.7339, 0.2656], ["O", 0.6875, 0.2129, 0.9217], ["Ti", 0.4626, 0.6806, 0.6383], ["O", 0.9155, 0.474, 0.6029], ["O", 0.8271, 0.3026, 0.1676], ["O", 0.4583, 0.2879, 0.5298], ["O", 0.2512, 0.9451, 0.9172], ["O", 0.577, 0.6855, 0.4797], ["Ti", 0.3859, 0.9658, 0.5327], ["O", 0.8061, 0.005, 0.4669], ["O", 0.0073, 0.0105, 0.3482], ["O", 0.8115, 0.7348, 0.5717], ["O", 0.2959, 0.9037, 0.1388], ["Y", 0.7234, 0.1736, 0.5332], ["O", 0.4699, 0.2084, 0.762], ["Y", 0.511, 0.387, 0.7037], ["O", 0.2889, 0.4825, 0.2775], ["Ti", 0.1621, 0.8478, 0.0232], ["O", 0.9713, 0.5723, 0.2979], ["Y", 0.2876, 0.206, 0.6415], ["O", 0.8981, 0.7861, 0.3012], ["Y", 0.9784, 0.1734, 0.2272], ["Y", 0.122, 0.5202, 0.1592], ["O", 0.4782, 0.0484, 0.9462], ["O", 0.4118, 0.2541, 0.0196], ["O", 0.0387, 0.8531, 0.9194], ["O", 0.117, 0.5906, 0.469], ["O", 0.5308, 0.0372, 0.4739], ["O", 0.0921, 0.4308, 0.812], ["O", 0.6784, 0.8711, 0.3397], ["Y", 0.5293, 0.6184, 0.9064], ["Y", 0.7255, 0.5625, 0.5437], ["O", 0.9633, 0.5374, 0.0526], ["O", 0.2317, 0.4172, 0.0299], ["O", 0.5553, 0.4153, 0.8958], ["Y", 0.2973, 0.6488, 0.3897], ["O", 0.7726, 0.9345, 0.9337], ["O", 0.6157, 0.4011, 0.1671], ["O", 0.6169, 0.7865, 0.8241], ["O", 0.35, 0.5883, 0.5665], ["Ti", 0.5215, 0.199, 0.9114], ["Ti", 0.4764, 0.1864, 0.4082], ["Y", 0.4188, 0.4078, 0.1371], ["O", 0.1864, 0.1355, 0.2141], ["O", 0.0658, 0.931, 0.1267], ["Y", 0.4407, 0.9, 0.8234], ["O", 0.8625, 0.7834, 0.0518], ["O", 0.8449, 0.4238, 0.8425], ["Ti", 0.7529, 0.7699, 0.9099], ["O", 0.6834, 0.0399, 0.6706], ["O", 0.9574, 0.0764, 0.9411], ["O", 0.8565, 0.7221, 0.7991], ["O", 0.6387, 0.2217, 0.3619], ["O", 0.9487, 0.941, 0.7001], ["Y", 0.9709, 0.5795, 0.8679], ["Y", 0.6731, 0.8856, 0.5549], ["Y", 0.9861, 0.0618, 0.5355], ["O", 0.8763, 0.2013, 0.6713], ["O", 0.4625, 0.7964, 0.9958], ["O", 0.062, 0.6691, 0.7094], ["O", 0.7717, 0.4463, 0.3883], ["Ti", 0.0296, 0.7077, 0.3863], ["Y", 0.7264, 0.3923, 0.9958], ["Y", 0.8383, 0.6396, 0.1672], ["Y", 0.101, 0.0247, 0.8151], ["O", 0.3142, 0.1133, 0.4517], ["O", 0.485, 0.8484, 0.6183], ["O", 0.1668, 0.3472, 0.5205], ["O", 0.2126, 0.6948, 0.0554], ["O", 0.1206, 0.1203, 0.6506], ["O", 0.3103, 0.3904, 0.7485], ["O", 0.5777, 0.5738, 0.6872], ["O", 0.3331, 0.0098, 0.678], ["O", 0.3031, 0.8609, 0.4453], ["Y", 0.3042, 0.0927, 0.0483], ["Ti", 0.8527, 0.3607, 0.6972], ["Ti", 0.9523, 0.7803, 0.6564], ["Y", 0.1897, 0.9497, 0.2963], ["O", 0.4138, 0.2537, 0.2757], ["O", 0.8477, 0.0154, 0.1753], ["O", 0.7142, 0.6145, 0.9816], ["O", 0.0261, 0.8202, 0.5103], ["O", 0.6657, 0.6331, 0.25], ["O", 0.4287, 0.5859, 0.0698], ["Ti", 0.5868, 0.7383, 0.3238], ["Ti", 0.9196, 0.9388, 0.031], ["O", 0.3919, 0.7005, 0.7783], ["Ti", 0.8429, 0.9348, 0.3161], ["O", 0.0721, 0.3492, 0.2594], ["Y", 0.9783, 0.4136, 0.4196], ["Y", 0.7942, 0.0818, 0.8207], ["O", 0.7025, 0.3637, 0.6311], ["O", 0.1521, 0.7431, 0.2917], ["O", 0.2032, 0.192, 0.8885], ["O", 0.91, 0.2257, 0.4162]]}, "structure_after_r2scan": {"lattice_angstrom": [[11.836, 0.131, -0.074], [0.131, 10.727, -0.07], [-0.074, -0.07, 11.279]], "sites_fractional": [["Ti", 0.6949, 0.3954, 0.2686], ["Ti", 0.3669, 0.7309, 0.1004], ["Ti", 0.2344, 0.3513, 0.8927], ["Y", 0.1873, 0.5204, 0.6509], ["Y", 0.2447, 0.2858, 0.355], ["O", 0.4319, 0.7062, 0.259], ["O", 0.6801, 0.2014, 0.9156], ["Ti", 0.4653, 0.6865, 0.6305], ["O", 0.9087, 0.4841, 0.6186], ["O", 0.8102, 0.3953, 0.1699], ["O", 0.4398, 0.2977, 0.5107], ["O", 0.2319, 0.9406, 0.9241], ["O", 0.5753, 0.682, 0.4714], ["Ti", 0.3957, 0.9674, 0.5353], ["O", 0.8005, 0.003, 0.4117], ["O", 0.0677, 0.0211, 0.3697], ["O", 0.7964, 0.7454, 0.577], ["O", 0.2953, 0.8991, 0.1401], ["Y", 0.7586, 0.2102, 0.4976], ["O", 0.4886, 0.1915, 0.7497], ["Y", 0.5028, 0.381, 0.6841], ["O", 0.2883, 0.4749, 0.2811], ["Ti", 0.1534, 0.8502, 0.0369], ["O", 0.9705, 0.5717, 0.3152], ["Y", 0.2655, 0.1979, 0.6456], ["O", 0.9, 0.7925, 0.3035], ["Y", 0.0124, 0.1483, 0.2385], ["Y", 0.1202, 0.5172, 0.1728], ["O", 0.4703, 0.0567, 0.9552], ["O", 0.3858, 0.2747, 0.9811], ["O", 0.0236, 0.8369, 0.9404], ["O", 0.124, 0.5965, 0.4769], ["O", 0.5259, 0.0301, 0.4528], ["O", 0.1187, 0.4443, 0.8204], ["O", 0.6588, 0.8461, 0.3015], ["Y", 0.5278, 0.6171, 0.9021], ["Y", 0.7256, 0.5618, 0.5564], ["O", 0.9798, 0.5766, 0.0636], ["O", 0.2153, 0.403, 0.0465], ["O", 0.5525, 0.4054, 0.8797], ["Y", 0.294, 0.6431, 0.3941], ["O", 0.7907, 0.9337, 0.9172], ["O", 0.5909, 0.3773, 0.1464], ["O", 0.6171, 0.7939, 0.8465], ["O", 0.358, 0.5811, 0.5666], ["Ti", 0.5206, 0.2097, 0.9014], ["Ti", 0.4907, 0.1918, 0.3962], ["Y", 0.4041, 0.3987, 0.1342], ["O", 0.206, 0.139, 0.2114], ["O", 0.0656, 0.9571, 0.1269], ["Y", 0.4463, 0.9075, 0.8235], ["O", 0.8167, 0.8084, 0.0884], ["O", 0.8599, 0.4172, 0.8652], ["Ti", 0.7488, 0.7666, 0.922], ["O", 0.713, 0.06, 0.6275], ["O", 0.9499, 0.0858, 0.9355], ["O", 0.8478, 0.705, 0.809], ["O", 0.6322, 0.249, 0.356], ["O", 0.9356, 0.939, 0.7121], ["Y", 0.9862, 0.5802, 0.876], ["Y", 0.6719, 0.9006, 0.5237], ["Y", 0.9817, 0.0382, 0.532], ["O", 0.8921, 0.2108, 0.6718], ["O", 0.4506, 0.7966, 0.9937], ["O", 0.056, 0.6772, 0.7163], ["O", 0.7759, 0.4221, 0.4201], ["Ti", 0.0322, 0.7156, 0.3917], ["Y", 0.7154, 0.3901, 0.9902], ["Y", 0.8412, 0.6275, 0.1746], ["Y", 0.0881, 0.0203, 0.8183], ["O", 0.3116, 0.1012, 0.456], ["O", 0.5081, 0.8587, 0.6245], ["O", 0.1666, 0.3461, 0.5332], ["O", 0.2115, 0.6895, 0.0642], ["O", 0.1168, 0.0918, 0.6462], ["O", 0.3184, 0.3839, 0.7476], ["O", 0.5738, 0.5768, 0.6854], ["O", 0.3401, 0.0062, 0.6805], ["O", 0.3276, 0.842, 0.457], ["Y", 0.3036, 0.0945, 0.0432], ["Ti", 0.8505, 0.3673, 0.7122], ["Ti", 0.9331, 0.7742, 0.668], ["Y", 0.2255, 0.9566, 0.3129], ["O", 0.4117, 0.2318, 0.2639], ["O", 0.86, 0.0372, 0.17], ["O", 0.7051, 0.6074, 0.9929], ["O", 0.0044, 0.8193, 0.5211], ["O", 0.6709, 0.5781, 0.2681], ["O", 0.4182, 0.5733, 0.0497], ["Ti", 0.5788, 0.7059, 0.3141], ["Ti", 0.9166, 0.9483, 0.0265], ["O", 0.3984, 0.7081, 0.771], ["Ti", 0.8045, 0.9175, 0.2702], ["O", 0.0788, 0.3435, 0.2777], ["Y", 0.9863, 0.4091, 0.4373], ["Y", 0.7938, 0.0851, 0.7996], ["O", 0.7047, 0.3665, 0.6476], ["O", 0.153, 0.7508, 0.3017], ["O", 0.1997, 0.1886, 0.8711], ["O", 0.9271, 0.2147, 0.421]]}, "run_times": ["r²SCAN and HSE06 on the channel in our DFT code, 2 runs (3 to 12 atoms): 8 to 30 s each on 16 vCPUs (AMD EPYC, Intel Xeon).", "melt, quench and vibrations of the glass with PET-MAD, 6 runs (100 atoms): 2,021 to 2,573 s each on 4 vCPUs (AMD EPYC).", "r²SCAN relaxation of the glass in our DFT code, 6 runs (100 atoms): 117 to 569 s each on 16 vCPUs (AMD EPYC, Intel Xeon).", "levels of the glass in our DFT code, once with HSE06 and twice with dielectric-dependent PBE0, 6 runs (100 atoms): 233 to 410 s each on 16 vCPUs (AMD EPYC, Intel Xeon).", "melt and quench of the film with PET-MAD, 16 runs (120 atoms): 960 to 2,424 s each on 4 vCPUs (AMD EPYC, Intel Xeon).", "relaxation of the sheet on the film with PET-MAD and D3, 16 runs (156 atoms): 257 to 1,316 s each on 4 vCPUs (AMD EPYC, Intel Xeon).", "r²SCAN+rVV10 relaxation of the stack in our DFT code, 15 runs (156 atoms): 80 to 132 s each on 16 vCPUs (AMD EPYC, Intel Xeon).", "r²SCAN+rVV10 relaxation of the stack in our DFT code, with no result as it stopped with an error, 2 runs: 105 to 126 s each on 16 vCPUs (AMD EPYC)."]}